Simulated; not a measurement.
{"what": "Modifying a surface, as before an etch: added HCl, on bare α-Al₂O₃(0001)", "coverage": "7 HCl molecules in the cell, which is 5.1 per nm², or 1 for each (1×1) cell of the unreconstructed face", "series": "The coverage changes, through 1, 4, 7, 10, 14 and 21 in the cell.", "method": "Plane-wave PAW DFT in our DFT code, with a smooth cutoff centred on 570 eV, a Γ-centred 2×2 mesh, a dipole correction, and Gaussian smearing of 0.02 eV, extrapolated to zero. Slabs and gases were relaxed in r²SCAN+rVV10. RPBE, rev-vdW-DF2 and HSE06 are single points on the r²SCAN+rVV10 structures and lattice, and of those only rev-vdW-DF2 has dispersion. The cell keeps the untreated lattice, so a modified layer can be strained. Energies have no zero-point, thermal or spin–orbit terms, and none is a barrier. Each slab's energy had a search for lower electronic states, spin-polarised ones included (a lighter one in HSE06). Each gas is the lowest of a few shapes, in each functional's own lowest spin, which needn't be the measured ground state.", "starting_surface": "Al₅₆O₈₄, over 137.0 Å². The slab was cut from the bulk crystal, with 4 Al–O₃–Al layers, of which the lowest is held. Its back is bare and relaxed.", "search": "Basin hopping with short anneals, on the learned potentials PET-MAD-XS and PET-MAD-S (1.6), which have no spin, tried 45,399 structures, with the added atoms on the surface, in its bonds and beneath it. The lowest structures at a neighbouring coverage (after a further search) and with other added elements were also tried here, first on a learned potential. The surface's own atoms could move, but none was added or lost. A structure didn't count if a molecule had come off (but for a hydride that hydrogen bonds hold), if two like added atoms had bonded, if one lay among the held atoms, or if it stood over 6 Å above the starting top. DFT calculated 16 of them and relaxed 15, with PET-MAD-S choosing the optimiser's steps. The lowest in this cell needn't be the real surface's form, nor one that it can reach.", "known_errors": "This surface's values haven't been checked against measurements. On elemental metals, r²SCAN+rVV10 overbound 14 measured adatoms by a mean 12% of their bonds (0.41 eV), and RPBE erred by 5%. Against nine measured enthalpies of reactions among main-group gases, the bare electronic energies were off by a mean 2% (0.16 eV) in r²SCAN+rVV10, 8% in RPBE, 5% in rev-vdW-DF2 and 2% in HSE06. Against four of tungsten's fluorides, which also lack spin–orbit coupling, r²SCAN+rVV10 overbound by a mean 7% (0.9 eV). Removal energies haven't been checked against measurements, and aren't etch rates. They can jump by several eV between coverages, with how well the hole heals. Of about 1,600 whose remaining atoms another calculation also reached, a fifth were over 10% lower with the rest in its lowest known form. RPBE's removal energies can be far below the others'. In one test each on Si, TiN and HfO₂, relaxing the slabs in RPBE at its own volume raised them by 1, 5 and 19% (up to 0.65 eV), which closed under a fifth of that difference. A second search, twice as hard and from another seed, ended over 0.05 eV a cell above or below the first in 3 of 78 plain overlayers, and in 33 of 76 rebuilt layers. Those 33 differed by a median 3% of the mean reaction energy (0.04 eV), and four by over 10%. On the same structures and one k-point, VASP differed from our DFT code by a mean 0.7% in both 173 reaction energies (0.01 eV) and 100 removal energies (0.03 eV).", "lowest_structure_in_r²SCAN+rVV10": "The added atoms lie on the surface, and break none of its back bonds. Still whole: 0 of the 7 HCl.", "reaction_energies_eV (negative is downhill)": [{"reaction": "HCl(g) → HCl(surface, split or whole)", "mean_from_the_starting_surface": {"r²SCAN+rVV10": -2.09, "RPBE": -1.59, "rev-vdW-DF2": -1.93, "HSE06": -1.83}, "methods_on_its_sign": "they agree", "mean_from_4_to_7_in_the_cell": {"r²SCAN+rVV10": -1.96, "RPBE": -1.4, "rev-vdW-DF2": -1.81, "HSE06": -1.66}}], "taking_off_an_atom": {"about": "The energy to take one atom of the surface into the gas, alone or with ligands from within 5 Å. PET-MAD-S ranked up to 12 unlike atoms that have enough within that reach, mostly with only their own and the nearest others, and DFT relaxed what the easiest of those left behind. That had no further search, so each value is an upper bound on its reaction's energy in this cell. A lone atom was taken from a modified site. Bonds and moves are net changes, since a like atom can drop into the hole. Only these products were tried.", "from_this_surface": [{"leaves_as": "AlCl₃(g)", "its_unpaired_electrons_in_r²SCAN+rVV10": 0, "energy_eV": {"r²SCAN+rVV10": 6.21, "RPBE": 4.47, "rev-vdW-DF2": 5.81, "HSE06": 5.22}, "methods_on_the_sign": "they agree", "bonds_cut": {"Al–O": 3, "Al–Cl": 2}, "net_bonds_gained_by_the_rest": {"Al–O": 3}, "its_ligands": "It had 1 of its 3 ligands, and took 2 from other atoms.", "atoms_tried": 3, "largest_move_of_the_rest_Å": 1.52}, {"leaves_as": "H₂O(g)", "its_unpaired_electrons_in_r²SCAN+rVV10": 0, "energy_eV": {"r²SCAN+rVV10": 2.7, "RPBE": 1.46, "rev-vdW-DF2": 2.36, "HSE06": 2.21}, "methods_on_the_sign": "they agree", "bonds_cut": {"Al–O": 3, "O–H": 2}, "net_bonds_gained_by_the_rest": {"Al–O": 1}, "its_ligands": "It had none of its 2 ligands, and took 2 from other atoms.", "atoms_tried": 12, "largest_move_of_the_rest_Å": 1.38}]}, "the_modified_layer": {"about": "All in r²SCAN+rVV10, as means over each group. For the surface's own atoms, two numbers are the values before and after the modification. Bonds are judged by distance. A back bond joins two of the starting surface's atoms, other than H and terminal groups, and counts as broken once it's 25% longer or another atom has gone into it. ICOHP (more negative for a stronger covalent bond, and not a bond energy) and the bond order ICOBI come from our DFT code's own, still provisional projection, and compare only between bonds of the same elements. Bader's charges are left out where their basins are in doubt. Löwdin's depend on the projection, and show only trends.", "added_atoms": [{"atoms": "7 Cl, bonded to 1 Al", "height_over_those_Å": 2.08, "Bader_charge_e": -0.82, "Löwdin_charge_e": -0.28, "Cl–Al": {"length_Å": 2.092, "ICOHP_eV": -7.96, "ICOBI": 0.94}}, {"atoms": "7 H, bonded to 1 O", "height_over_those_Å": 0.79, "Bader_charge_e": 0.63, "Löwdin_charge_e": 0.43, "H–O": {"length_Å": 0.974, "ICOHP_eV": -9.14, "ICOBI": 0.76}}], "lowest_and_highest_added_atom_over_the_starting_top_Å": [0.75, 2.7], "mean_distance_to_the_nearest_like_added_atom_Å": {"H": 3.0, "Cl": 4.63}, "the_surface's_atoms": [{"atoms": "7 Al, bonded to 1 Cl of the added atoms", "rise_Å": 0.54, "Bader_charge_e": [2.55, 2.55], "change_of_Löwdin_charge_e": -0.24, "back_bonds_an_atom": {"before": 3.0, "kept": 3.0}, "kept_back_bonds": {"to": "O", "length_Å": [1.687, 1.785], "ICOHP_eV": [-6.94, -5.67], "ICOBI": [0.701, 0.53]}}, {"atoms": "7 O, bonded to 1 H of the added atoms", "rise_Å": 0.11, "Bader_charge_e": [-1.71, -1.52], "change_of_Löwdin_charge_e": 0.16, "back_bonds_an_atom": {"before": 3.0, "kept": 3.0}, "kept_back_bonds": {"to": "Al", "length_Å": [1.791, 1.967], "ICOHP_eV": [-5.83, -4.0], "ICOBI": [0.517, 0.34]}}], "broken_back_bonds_in_the_cell": 0}, "levels_eV": {"about": "The edges are the highest filled and lowest empty levels on the mesh, from the vacuum over the top face. The whole slab's are often states of its untreated back, so the upper half's take only levels with a third or more of their weight above about the starting slab's middle, and can jump by 1 eV or more as a level crosses that share. They are a thin slab's, which may be surface states, and aren't the bulk's ionisation energy or electron affinity.", "edges": {"r²SCAN+rVV10": {"before": {"whole_slab": [-6.65, -1.29], "upper_half": [-6.65, -1.29]}, "after": {"whole_slab": [-8.72, -3.74], "upper_half": [-8.72, -2.62]}}, "HSE06": {"before": {"whole_slab": [-7.37, -1.19], "upper_half": [-7.37, -1.19]}, "after": {"whole_slab": [-9.39, -3.73], "upper_half": [-9.39, -2.4]}}}, "rise_of_the_vacuum_level_over_the_held_atoms'_potential": {"r²SCAN+rVV10": 2.55, "RPBE": 2.53, "rev-vdW-DF2": 2.37, "HSE06": 2.62}}, "other_structures": {"others_that_r²SCAN+rVV10_relaxed_to_within_0.01_to_0.2_eV_a_cell": 2, "some_with_other_sites_or_bonds (which needn't be the next lowest)": [{"r²SCAN+rVV10_energy_above_this_one_eV_a_cell": 0.34, "added_atoms": "7 H bonded to 1 O; 5 Cl bonded to 1 Al; 2 Cl bonded to 2 Al. Broken bonds of the surface's own: 2. New ones: 2."}]}, "structure": {"about": "Relaxed in r²SCAN+rVV10, in Cartesian Å, and without its 63 deepest atoms.", "cell": [[12.576, 0.0, 0.0], [-6.288, 10.891, 0.0], [0.0, 0.0, 26.0]], "added": ["Cl -4.54 8.78 11.47", "Cl 8.92 4.18 11.39", "Cl 5.47 1.10 11.38", "Cl -0.14 7.28 11.37", "Cl 0.92 2.44 11.37", "Cl 4.37 5.79 11.36", "Cl 3.61 10.35 11.30", "H 7.27 0.10 9.54", "H 11.70 1.46 9.53", "H 4.37 7.81 9.53", "H 7.24 2.98 9.52", "H 1.66 0.13 9.52", "H 1.96 6.31 9.52", "H -2.57 7.83 9.52"], "others": ["Al -4.66 8.71 9.40", "Al 9.14 4.28 9.31", "Al 5.19 1.11 9.31", "Al 1.05 2.75 9.30", "Al 4.55 5.51 9.30", "Al -0.10 7.33 9.29", "Al 3.60 10.38 9.19", "O -4.81 10.43 8.76", "O -2.99 8.27 8.76", "O 1.55 6.73 8.74", "O 6.91 0.50 8.74", "O -0.33 1.57 8.73", "O 4.20 7.29 8.72", "O 7.77 3.12 8.72", "O 0.67 4.27 8.58", "O 4.07 0.01 8.57", "O -0.28 8.91 8.57", "O -2.03 3.58 8.57", "O 6.05 5.09 8.57", "O 5.14 2.67 8.57", "O 2.44 2.00 8.56", "O 6.78 7.76 8.56", "O 3.21 4.67 8.56", "O 9.64 1.11 8.56", "O 2.31 9.36 8.56", "O 5.12 9.78 8.56", "O 8.75 5.80 8.56", "O -1.28 6.28 8.54", "Al -0.87 4.70 7.77", "Al 7.20 6.20 7.76", "Al -1.78 9.38 7.74", "Al 3.60 3.12 7.73", "Al 8.13 1.55 7.71", "Al 2.70 7.83 7.70", "Al 6.23 10.89 7.70", "Al 0.89 9.79 7.40", "Al 10.73 2.15 7.40", "Al 6.24 3.66 7.39", "Al 2.75 0.57 7.38", "Al 5.45 8.32 7.38", "Al 1.82 5.12 7.38", "Al -2.69 6.67 7.36", "O 1.10 0.96 6.52", "O -3.21 9.81 6.52", "O 6.71 2.03 6.52", "O 2.98 6.36 6.51", "O 1.31 8.22 6.48", "O 6.60 9.48 6.47", "O 8.33 0.11 6.47", "O 9.16 2.54 6.47", "O -0.61 3.21 6.46", "O 11.20 0.52 6.46", "O -0.67 10.31 6.46", "O 3.83 8.72 6.46", "O -1.56 7.91 6.46", "O 0.24 5.63 6.46", "O 5.79 6.72 6.46", "O 8.31 7.19 6.45", "O 7.46 4.77 6.45", "O 3.87 1.68 6.42", "O 2.22 3.59 6.42", "O 4.70 4.07 6.42", "O -2.26 5.14 6.41", "Al 3.59 10.38 5.62", "Al 0.90 2.59 5.61", "Al -0.02 7.25 5.61", "Al 5.40 1.04 5.61", "Al 4.49 5.71 5.61", "Al -4.48 8.81 5.61", "Al 8.97 4.16 5.59", "Al 7.18 6.23 5.17", "Al -0.90 4.66 5.16", "Al -1.79 9.33 5.16", "Al 8.08 1.56 5.15", "Al 0.01 0.01 5.15", "Al 3.60 3.11 5.15", "Al 2.69 7.77 5.14"]}, "second_search": {"method": "A random sample of series was searched again, twice as hard and from another seed, with the same DFT. The rest of this record is the first search's.", "lowest_structure_in_r²SCAN+rVV10": "The added atoms lie on the surface, and break none of its back bonds. Still whole: 0 of the 7 HCl.", "mean_energy_of HCl(g) → HCl(surface, split or whole), eV": {"r²SCAN+rVV10": -2.09, "RPBE": -1.59, "rev-vdW-DF2": -1.93}, "rise_of_the_vacuum_level_eV": {"r²SCAN+rVV10": 2.54, "RPBE": 2.53, "rev-vdW-DF2": 2.37}}, "run_times": ["r²SCAN+rVV10 relaxation of the starting surface in our DFT code, with other functionals' single points (140 atoms): 652 s on 16 vCPUs (AMD EPYC).", "r²SCAN+rVV10 relaxations of a gas in our DFT code, with other functionals' single points, 3 runs (2 to 4 atoms): 64 to 800 s each on 8 vCPUs (AMD EPYC).", "relaxations with the treatment undone, on the learned potential PET-MAD-S (1.6): 132 s on 16 vCPUs (AMD EPYC 9755).", "HSE06 single points in our DFT code, from r²SCAN+rVV10's states (140 atoms): 32 s on one H200.", "basin hopping on the learned potentials PET-MAD-XS and PET-MAD-S (1.6), 3 runs (154 atoms): 6,216 to 8,578 s each on 16 vCPUs (AMD EPYC, Intel Xeon).", "r²SCAN+rVV10 relaxations of a coverage's candidates in our DFT code, with other functionals' single points, 2 runs (154 atoms): 4,276 to 5,533 s each on 16 vCPUs (AMD EPYC).", "relaxations with a learned potential, and not DFT, 4 runs (154 atoms): 1 to 3 s each on one shared H100.", "r²SCAN+rVV10 relaxations of the surfaces that products leave behind, in our DFT code, with other functionals' single points (151 atoms): 1,753 s on 16 vCPUs (AMD EPYC).", "HSE06 single points in our DFT code, from r²SCAN+rVV10's states (154 atoms): 99 s on one H100.", "basin hopping on the learned potentials PET-MAD-XS and PET-MAD-S (1.6), 2 runs (154 atoms): 8,407 to 10,658 s each on 32 vCPUs (AMD EPYC)."]}